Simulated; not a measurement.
{"formula": "YbNi2Sn", "space_group": "Fm-3m", "property": "magnetic moments under pressure", "method": {"name": "r²SCAN, from cells of slightly less and more volume with the shape and atoms relaxed, at 0 K", "program": "dft", "known_error": "In our tests of r²SCAN on three strongly magnetic metals, the net moment's fall with pressure was within 12% of the measured one in two of them, but three times too small in YFe₂, and in 29 crystals whose d ln m/d ln V was 1 or more, another meta-GGA found no magnetic order in half, and typically differed by a factor of two in the rest."}, "notes": ["The values leave out spin–orbit coupling.", "The remaining notes are on the crystal's structure and ground state.", "r²SCAN binds trivalent Yb too weakly, by about 0.6 eV for each Yb atom beyond its usual error, and divalent YbCl₂ by 0.4, in our tests against measurement. It also puts Yb's filled 4f levels too high, which narrows the gap of a compound of divalent Yb or closes it."], "caution": "Some of these results are doubtful; see the notes after them.", "values": {"log_moment_slope_with_log_volume": null, "hydrostatic_bulk_modulus_GPa": null}, "structure": {"cell": {"a": 6.389}, "sites": [["Yb", "4a", 0, 0, 0], ["Ni", "8c", 0.25, 0.25, 0.25], ["Sn", "4b", 0.5, 0.5, 0.5]], "relaxed_in": "r²SCAN", "starting_structure": "a measured one from the Crystallography Open Database"}, "ground_state": {"method": "r²SCAN", "program": "dft", "energy_above_hull_meV_per_atom": 124, "magnetic_order": "ferromagnetic", "kind_of_order_is_decided_in_this_method": false}, "notes_on_the_results": {"notes": ["The moments end in another state, even with no strain, so the numbers that follow may be far off, and don't count as results. With 2% less and more volume (steps of 0.02 in ln V), and the shape and atoms relaxed, in the same magnetic order, the pressure changes by +2.48 and −2.14 GPa, which is a bulk modulus of 115 GPa. The integral of the spin density's size, which is 0.14 μB per atom, changes by −13.51% when squeezed and by −14.28% when stretched. Those make no single slope, as where the spin state changes. The squeezed side alone gives a d ln m/d ln V of 6.75 and the stretched side −7.14, and neither counts as a result.", "Its elastic constants didn't settle whether the structure is mechanically stable, and these results are for it with its symmetry kept.", "The remaining notes are on the crystal's structure and ground state.", "The magnetic order is undecided, since the lowest states are too close to rank with confidence. DFT often gives a metal weak moments that the real one lacks, so this one's may not be real."]}, "run_times": {"this_property": ["r²SCAN relaxation in a fixed cell, 8 runs (8 atoms, 640 k-points, spin-polarised): from 1.7 min (1 step) to 8.9 min (3 steps) on 16 vCPUs (AMD EPYC), summing to 41 min."]}}